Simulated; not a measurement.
{"formula": "AgBiCo2F8", "space_group": "Cmmm", "property": "band gap", "method": {"name": "HSE06, without phonons or spin–orbit coupling, but for the values that name the coupling", "program": "dft", "known_error": "In our tests on 44 magnetic insulators of 3d metals, HSE06 missed the measured gap, mostly an edge of absorption, by 0.7 eV on average, and was usually too wide."}, "notes": ["Whether the gap is direct is judged in the zone of the magnetic cell, which is twice as large as the crystal's primitive cell and folds its bands.", "Excitations within a partly filled d shell can absorb light far below this gap.", "That is with the moments along c, and is only an estimate, since a magnet's band edges may be other states in the two methods.", "The remaining notes are on the crystal's structure and ground state.", "r²SCAN+U can choose the wrong magnetic order, or give one to a crystal that really has none."], "values": {"band_gap_eV": 3.93, "gap_type": "indirect", "least_direct_gap_eV": 4.04, "band_gap_with_spin_orbit_eV": 3.55, "sizes_of_the_largest_moments_within_atomic_spheres_μB": {"Co": 2.64}}, "structure": {"cell": {"a": 7.213, "b": 7.367, "c": 6.58}, "sites": [["Ag", "2a", 0, 0, 0], ["Bi", "2d", 0, 0, 0.5], ["Co", "4l", 0, 0.5, 0.2427], ["F", "4g", 0.3249, 0, 0], ["F", "4h", 0.3184, 0, 0.5], ["F", "8n", 0, 0.2279, 0.2685]], "relaxed_in": "r²SCAN+U (U = 2.3 eV on Co)", "starting_structure": "a calculated one from the Alexandria database"}, "ground_state": {"method": "r²SCAN+U", "program": "dft", "energy_above_hull_meV_per_atom": 89, "band_gap_eV": 2.79, "band_gap_with_spin_orbit_eV": 2.41, "magnetic_order": "antiferromagnetic"}, "notes_on_the_results": {"notes": ["The gap with spin–orbit coupling is HSE06's, less the 0.38 eV that the coupling takes from the gap in r²SCAN+U on this structure."]}, "run_times": {"this_property": ["HSE06 single point with band energies (24 atoms, 36 k-points, bands at 6 k-points, spin-polarised): 1.9 min on 16 vCPUs (AMD EPYC)."]}}